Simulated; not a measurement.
{"formula": "Cu7V6O19", "space_group": "P-1", "property": "band gap", "method": {"name": "HSE06, without phonons or spin–orbit coupling", "program": "dft", "known_error": "In our tests on nine magnetic oxides of copper, HSE06's gap was always wider than the measured one, by 1.4 eV on average."}, "notes": ["The least direct gap is taken within one spin.", "Coordinates of k are in the reciprocal axes of the conventional cell.", "The remaining notes are on the crystal's structure and ground state.", "r²SCAN binds monovalent Cu in oxides too weakly against divalent Cu and the metal, by about 0.1 eV for each Cu atom in our test against measurement. So it makes Cu₂O unstable against CuO and Cu, though the real one is stable.", "r²SCAN+U can choose the wrong magnetic order, or give one to a crystal that really has none."], "caution": "The crystal's structure or ground state is in some doubt; see the notes after the results.", "structure": {"cell": {"a": 7.716, "b": 7.744, "c": 12.142, "alpha": 92.61, "beta": 92.71, "gamma": 111.29}, "sites": [["Cu", "1a", 0, 0, 0], ["Cu", "1h", 0.5, 0.5, 0.5], ["Cu", "2i", 0.035, 0.3616, 0.8362], ["Cu", "2i", 0.0774, 0.2804, 0.5888], ["Cu", "2i", 0.2384, 0.7638, 0.5635], ["Cu", "2i", 0.2434, 0.7332, 0.9344], ["Cu", "2i", 0.4211, 0.229, 0.9084], ["Cu", "2i", 0.4632, 0.1568, 0.666], ["V", "2i", 0.045, 0.9375, 0.7576], ["V", "2i", 0.1782, 0.4602, 0.3431], ["V", "2i", 0.2201, 0.3811, 0.0963], ["V", "2i", 0.2901, 0.1089, 0.4033], ["V", "2i", 0.3257, 0.0262, 0.1576], ["V", "2i", 0.446, 0.5818, 0.7402], ["O", "2i", 0.0363, 0.8131, 0.8932], ["O", "2i", 0.0445, 0.9757, 0.3689], ["O", "2i", 0.0545, 0.7406, 0.6727], ["O", "2i", 0.0665, 0.9104, 0.1593], ["O", "2i", 0.1269, 0.6164, 0.4225], ["O", "2i", 0.1448, 0.5224, 0.2039], ["O", "2i", 0.1757, 0.4711, 0.9795], ["O", "2i", 0.2238, 0.4327, 0.7242], ["O", "2i", 0.2412, 0.321, 0.4656], ["O", "2i", 0.2535, 0.2447, 0.2503], ["O", "2i", 0.264, 0.1697, 0.0345], ["O", "2i", 0.2687, 0.0817, 0.7737], ["O", "2i", 0.3296, 0.0263, 0.5233], ["O", "2i", 0.3619, 0.9648, 0.2975], ["O", "2i", 0.3745, 0.8708, 0.0767], ["O", "2i", 0.4395, 0.7725, 0.8303], ["O", "2i", 0.4441, 0.5759, 0.3502], ["O", "2i", 0.4571, 0.7072, 0.6125], ["O", "2i", 0.4619, 0.5152, 0.1348]], "relaxed_in": "r²SCAN+U (U = 1 eV on V)", "starting_structure": "a calculated one from the Open Quantum Materials Database"}, "values": {"band_gap_eV": 1.68, "gap_type": "indirect, but nearly direct", "valence_top_at": "zone-boundary point k = (0.5, −0.5, 0)", "conduction_bottom_at": "zone-boundary point k = (0, 0, 0.5)", "least_direct_gap_eV": 1.69, "least_direct_gap_at": "zone-boundary point k = (0, 0.5, −0.5)", "sizes_of_the_largest_moments_within_atomic_spheres_μB": {"Cu": 0.73}}, "ground_state": {"method": "r²SCAN+U", "program": "dft", "energy_above_hull_meV_per_atom": 6, "band_gap_eV": 0.46, "magnetic_order": "ferrimagnetic", "kind_of_order_is_decided_in_this_method": false}, "notes_on_the_results": {"notes": ["Both edges belong to the spin of the negative moments.", "The remaining notes are on the crystal's structure and ground state.", "The crystal's relaxation began in space group R-3 with 32 atoms in the primitive cell, and didn't keep that symmetry.", "The magnetic order is undecided, since the states that were compared may fill their orbitals differently. Its opposed Cu moments are equal, as in an antiferromagnet, and it counts as ferrimagnetic only because no symmetry relates their sites.", "Against the structure on which the magnetic orders were first compared, the lowest one's relaxation shifts atoms by up to 0.13 Å."]}, "run_times": {"this_property": ["HSE06 single point with band energies (64 atoms, 8 k-points, bands at 9 k-points, spin-polarised): 4.0 min on 32 vCPUs (AMD EPYC)."]}}